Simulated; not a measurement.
{"formula": "CeRh2", "space_group": "Fd-3m", "property": "a calculation that gave no result", "of": {"calculation": "magnetocrystalline anisotropy", "settings": {"functional": "r2SCAN", "self-consistent": false}}, "method": {"name": "magnetocrystalline anisotropy, for the crystal as relaxed in r²SCAN", "program": "dft"}, "notes": ["The remaining notes are on the crystal's structure and ground state.", "A real form can lie above another if it is made at high pressure or temperature. DFT can also misrank two forms, as r²SCAN puts rutile above anatase, and hcp Co above bcc.", "r²SCAN leaves the 4f electron of trivalent Ce at the Fermi level, which can make an insulator a metal. A partly filled 4f shell has several states in r²SCAN, and a calculation can end in one that is up to 0.1 eV per atom above the lowest.", "r²SCAN can give a metal moments that are too large, or that the real one lacks, and can choose the wrong order."], "caution": "The crystal's structure or ground state is in some doubt; see the notes after the results.", "structure": {"origin_choice": 2, "cell": {"a": 7.559}, "sites": [["Ce", "8a", 0.125, 0.125, 0.125], ["Rh", "16d", 0.5, 0.5, 0.5]], "relaxed_in": "r²SCAN", "starting_structure": "a calculated one from the Materials Project"}, "ground_state": {"method": "r²SCAN", "program": "dft", "energy_above_hull_meV_per_atom": 19, "magnetic_order": "ferromagnetic"}, "notes_on_the_results": {"notes": ["No orbital moments are given, since the spins' response to spin–orbit coupling could not be solved. By its cubic symmetry the crystal has no anisotropy of second order.", "The remaining notes are on the crystal's structure and ground state.", "The crystal lies 19 meV per atom above another structure of this formula, one from our own calculations in space group I4/mmm."]}, "run_times": {"this_calculation": ["r²SCAN single point with force-theorem magnetic anisotropy, stopped by an error (6 atoms, 7×7×7 k-mesh, spin-polarised): 18 s on 16 vCPUs (AMD EPYC)."]}}